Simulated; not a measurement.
{"formula": "C13H19NO2", "space_group": "P-1", "property": "electric field gradients and quadrupole couplings", "method": {"name": "r²SCAN+rVV10", "program": "dft", "known_error": "In our tests on 74 crystals, 83 quadrupole couplings of various elements lay typically 10% from the measured ones, and within 25% four times in five, though small ones can be far off."}, "notes": ["The gradients are for atoms at rest. Vzz is the tensor's principal value of largest size. A coupling is the size of eQVzz/h, for the isotope's tabulated quadrupole moment Q (Stone, IAEA, INDC(NDS)-0833, 2021). A site's number counts its element's sites in the structure's order.", "Our tests had no ²H, and no ¹⁴N in a molecule. Where water or a CH₃, NH₃ or NH₄ group turns, a measured coupling is an average, and can be far smaller.", "The remaining notes are on the crystal's structure and ground state.", "In a crystal of molecules, the gap in r²SCAN+rVV10 was typically 35 to 45% narrower than by G₀W₀ in our tests."], "caution": "Some of these results are doubtful; see the notes after them.", "structure": {"cell": {"a": 5.38, "b": 10.307, "c": 10.539, "alpha": 105.39, "beta": 98.37, "gamma": 91.24}, "sites": [["C", "2i", 0.0268, 0.2318, 0.3704], ["C", "2i", 0.1141, 0.3064, 0.9888], ["C", "2i", 0.1905, 0.1669, 0.9888], ["C", "2i", 0.2144, 0.7188, 0.6851], ["C", "2i", 0.2189, 0.5691, 0.67], ["C", "2i", 0.3489, 0.3078, 0.8047], ["C", "2i", 0.3818, 0.1595, 0.7852], ["C", "2i", 0.3959, 0.682, 0.3716], ["C", "2i", 0.4165, 0.1272, 0.9194], ["C", "2i", 0.4003, 0.8859, 0.2895], ["C", "2i", 0.4191, 0.8354, 0.4131], ["C", "2i", 0.4367, 0.5312, 0.7607], ["C", "2i", 0.4545, 0.3818, 0.7363], ["H", "2i", -0.0076, 0.8769, 0.6442], ["H", "2i", 0.0262, 0.0973, 0.9399], ["H", "2i", 0.0756, 0.2825, 0.477], ["H", "2i", 0.038, 0.5334, 0.6881], ["H", "2i", 0.1455, 0.4624, 0.9111], ["H", "2i", 0.1823, 0.2562, 0.3226], ["H", "2i", 0.2076, 0.1035, 0.7257], ["H", "2i", 0.1968, 0.647, 0.3364], ["H", "2i", 0.225, 0.1641, 0.0927], ["H", "2i", 0.2285, 0.5209, 0.5645], ["H", "2i", 0.2239, 0.8439, 0.2236], ["H", "2i", 0.2748, 0.8753, 0.4735], ["H", "2i", 0.3869, 0.4256, 0.2556], ["H", "2i", 0.4169, 0.5802, 0.8638], ["H", "2i", 0.3988, 0.129, 0.5243], ["H", "2i", 0.3999, 0.9956, 0.3128], ["H", "2i", 0.4414, 0.0196, 0.9028], ["H", "2i", 0.4127, 0.8175, 0.0183], ["H", "2i", 0.4533, 0.6431, 0.4582], ["O", "2i", 0.0243, 0.6342, 0.933], ["O", "2i", 0.3988, 0.7951, 0.7369], ["N", "2i", 0.2004, 0.3659, 0.9021]], "relaxed_in": "r²SCAN+rVV10", "starting_structure": "a measured one from the Crystallography Open Database"}, "values": {"sites": {"C1": {"Vzz_1e21_V_per_m2": -0.53, "asymmetry": 0.9}, "C2": {"Vzz_1e21_V_per_m2": 3.65, "asymmetry": 0.59}, "C3": {"Vzz_1e21_V_per_m2": -0.73, "asymmetry": 0.96}, "C4": {"Vzz_1e21_V_per_m2": 5.51, "asymmetry": 0.13}, "C5": {"Vzz_1e21_V_per_m2": -0.43, "asymmetry": 0.54}, "C6": {"Vzz_1e21_V_per_m2": -2.73, "asymmetry": 0.29}, "C7": {"Vzz_1e21_V_per_m2": 0.46, "asymmetry": 0.9}, "C8": {"Vzz_1e21_V_per_m2": 0.27, "asymmetry": 0.12}, "C9": {"Vzz_1e21_V_per_m2": -0.86, "asymmetry": 0.53}, "C10": {"Vzz_1e21_V_per_m2": -0.59, "asymmetry": 0.52}, "C11": {"Vzz_1e21_V_per_m2": 0.32, "asymmetry": 0.94}, "C12": {"Vzz_1e21_V_per_m2": -0.95, "asymmetry": 0.84}, "C13": {"Vzz_1e21_V_per_m2": 1.29, "asymmetry": 0.75}, "H1": {"Vzz_1e21_V_per_m2": 2.83, "asymmetry": 0.02, "isotope": "2H", "quadrupole_coupling_size_MHz": 0.196, "highest_NQR_line_MHz": 0.148}, "H2": {"Vzz_1e21_V_per_m2": 2.71, "asymmetry": 0.02, "isotope": "2H", "quadrupole_coupling_size_MHz": 0.188, "highest_NQR_line_MHz": 0.142}, "H3": {"Vzz_1e21_V_per_m2": 2.74, "asymmetry": 0.03, "isotope": "2H", "quadrupole_coupling_size_MHz": 0.189, "highest_NQR_line_MHz": 0.144}, "H4": {"Vzz_1e21_V_per_m2": 2.75, "asymmetry": 0.06, "isotope": "2H", "quadrupole_coupling_size_MHz": 0.19, "highest_NQR_line_MHz": 0.145}, "H5": {"Vzz_1e21_V_per_m2": 2.8, "asymmetry": 0.19, "isotope": "2H", "quadrupole_coupling_size_MHz": 0.193, "highest_NQR_line_MHz": 0.154}, "H6": {"Vzz_1e21_V_per_m2": 2.7, "asymmetry": 0.02, "isotope": "2H", "quadrupole_coupling_size_MHz": 0.187, "highest_NQR_line_MHz": 0.141}, "H7": {"Vzz_1e21_V_per_m2": 2.62, "asymmetry": 0.01, "isotope": "2H", "quadrupole_coupling_size_MHz": 0.181, "highest_NQR_line_MHz": 0.137}, "H8": {"Vzz_1e21_V_per_m2": 2.67, "asymmetry": 0.03, "isotope": "2H", "quadrupole_coupling_size_MHz": 0.184, "highest_NQR_line_MHz": 0.14}, "H9": {"Vzz_1e21_V_per_m2": 2.74, "asymmetry": 0.04, "isotope": "2H", "quadrupole_coupling_size_MHz": 0.19, "highest_NQR_line_MHz": 0.144}, "H10": {"Vzz_1e21_V_per_m2": 2.7, "asymmetry": 0.03, "isotope": "2H", "quadrupole_coupling_size_MHz": 0.187, "highest_NQR_line_MHz": 0.141}, "H11": {"Vzz_1e21_V_per_m2": 2.74, "asymmetry": 0.02, "isotope": "2H", "quadrupole_coupling_size_MHz": 0.189, "highest_NQR_line_MHz": 0.143}, "H12": {"Vzz_1e21_V_per_m2": 2.78, "asymmetry": 0.02, "isotope": "2H", "quadrupole_coupling_size_MHz": 0.192, "highest_NQR_line_MHz": 0.145}, "H13": {"Vzz_1e21_V_per_m2": 2.74, "asymmetry": 0.02, "isotope": "2H", "quadrupole_coupling_size_MHz": 0.189, "highest_NQR_line_MHz": 0.143}, "H14": {"Vzz_1e21_V_per_m2": 2.72, "asymmetry": 0.02, "isotope": "2H", "quadrupole_coupling_size_MHz": 0.188, "highest_NQR_line_MHz": 0.142}, "H15": {"Vzz_1e21_V_per_m2": 2.76, "asymmetry": 0.01, "isotope": "2H", "quadrupole_coupling_size_MHz": 0.191, "highest_NQR_line_MHz": 0.144}, "H16": {"Vzz_1e21_V_per_m2": 2.73, "asymmetry": 0.01, "isotope": "2H", "quadrupole_coupling_size_MHz": 0.189, "highest_NQR_line_MHz": 0.142}, "H17": {"Vzz_1e21_V_per_m2": 2.73, "asymmetry": 0.02, "isotope": "2H", "quadrupole_coupling_size_MHz": 0.189, "highest_NQR_line_MHz": 0.142}, "H18": {"Vzz_1e21_V_per_m2": 2.64, "asymmetry": 0.02, "isotope": "2H", "quadrupole_coupling_size_MHz": 0.183, "highest_NQR_line_MHz": 0.138}, "H19": {"Vzz_1e21_V_per_m2": 2.71, "asymmetry": 0.02, "isotope": "2H", "quadrupole_coupling_size_MHz": 0.188, "highest_NQR_line_MHz": 0.142}, "O1": {"Vzz_1e21_V_per_m2": -13.9, "asymmetry": 0.41, "isotope": "17O", "quadrupole_coupling_size_MHz": 8.59, "highest_NQR_line_MHz": 2.5}, "O2": {"Vzz_1e21_V_per_m2": -18.2, "asymmetry": 0.33, "isotope": "17O", "quadrupole_coupling_size_MHz": 11.3, "highest_NQR_line_MHz": 3.31}, "N": {"Vzz_1e21_V_per_m2": -5.94, "asymmetry": 0.43, "Vzz_axis": "at 90° to the line to its nearest atom, an H", "isotope": "14N", "quadrupole_coupling_size_MHz": 2.94, "highest_NQR_line_MHz": 2.52}}}, "ground_state": {"method": "r²SCAN+rVV10", "program": "dft", "energy_above_hull_meV_per_atom": 109, "magnetic_order": "none"}, "notes_on_the_results": {"notes": ["By Löwdin's projections, N's p orbital along the axis of Vzz holds 1.56 electrons, and the two across it 1.25 each on average. These counts move charge from anions to cations, so they compare only between sites with like neighbours, and to about 0.03 electron. In our tests such counts followed large changes of a gradient, but not always those of about 10%.", "Where the asymmetry is near 1, Vzz's sign and axis say little.", "The remaining notes are on the crystal's structure and ground state.", "Its volume ends 5% smaller than in the measured structure from which it began. The calculation leaves out thermal and zero-point expansion."]}, "run_times": {"this_property": ["r²SCAN+rVV10 single point with electric field gradients (70 atoms, 72 k-points): 30 s on 16 vCPUs (Intel Xeon).", "r²SCAN+rVV10 single point (70 atoms, 72 k-points): 48 s on 16 vCPUs (Intel Xeon).", "Together these used 21 vCPU-minutes."]}}